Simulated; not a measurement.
{"formula": "K2Zr2O5", "space_group": "Pnna", "property": "Bader charges", "method": {"name": "r²SCAN, with Bader's analysis of the density", "program": "our DFT code", "known_error": "In our tests on over 100 crystals, our DFT code's and VASP's mean charges of an element differed by 0.01 e in the median, and by about 0.3 e at most, in perchlorates, where our DFT code's match a calculation with all the electrons."}, "notes": ["Sites are numbered by element in the order of the structure's list, and are given only where an element's atoms differ by 0.05 e or more.", "A Bader charge is not an oxidation state: in a salt it's usually smaller, and in an alloy it also counts how the atoms share the space.", "Our own script averages the atoms' charges, and gives any maximum of the density on a bond between two like atoms of a non-metal or metalloid to those atoms.", "The remaining notes are on the crystal's structure and ground state.", "The gap in r²SCAN is typically 20 to 30% too narrow, by our tests."], "structure": {"cell": {"a": 5.854, "b": 10.799, "c": 8.725}, "sites": [["K", "8e", 0.0653, 0.1668, 0.0756], ["Zr", "8e", 0.0315, 0.0764, 0.6603], ["O", "4c", 0.25, 0, 0.2434], ["O", "4c", 0.25, 0, 0.8249], ["O", "4d", 0.4909, 0.25, 0.25], ["O", "8e", 0.1268, 0.6065, 0.949]], "relaxed_in": "r²SCAN", "starting_structure": "a measured one from the Crystallography Open Database"}, "values": {"mean_charges_e": {"K": 0.84, "Zr": 2.62, "O": -1.39}, "charges_of_unlike_sites_e": {"O1": -1.35, "O2": -1.38, "O3": -1.39, "O4": -1.4}, "mean_basin_volumes_Å3": {"K": 18.8, "Zr": 10.4, "O": 15.9}}, "ground_state": {"method": "r²SCAN", "program": "our DFT code", "energy_above_hull_meV_per_atom": 13, "magnetic_order": "none"}, "run_times": {"this_property": ["Our DFT code, r²SCAN single point with Bader charges (36 atoms, 80 k-points): 23 s on 16 vCPUs (AMD EPYC)."]}}